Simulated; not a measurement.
{"formula": "C8H16HgN6S2", "space_group": "C2/c", "property": "orbital make-up of the electronic states", "method": {"name": "r²SCAN+rVV10, with Löwdin's projections of the states", "program": "our DFT code", "known_error": "In our tests on 61 crystals, our DFT code and VASP agreed within 0.05 eV on a centre and 1 point on a share nine times in ten, but another choice of orbitals often changes a share by 10 to 60% of itself, and typically moves a centre by 0.1 eV, or by 0.3 for an early metal's d and 0.7 for a metal's p."}, "notes": ["Our DFT code projects the states on free atoms' orbitals, made orthogonal by Löwdin's method, and our own script averages over energy, so counts and shares are approximate.", "A shell's centre is the mean energy of the middle 80% of its filled states, over all its element's atoms, and its marks are the means around their 10% and 90% points. Its count includes its share of the bonds, so a formally empty shell has one too.", "What a shell has below the lowest energy that is counted, as in the 2s bands of N, O and F, is left out, so its count can be short.", "Energies are from the valence-band top, and states are counted down to −12 eV, or −17 for Hg 5d. A shell may have gaps between its marks, so its centre is a mean and needn't be a level. Weight in a distant band can pull a mark far out, and the centre too.", "The shares of the highest filled and the lowest empty state are means over any states that are degenerate with them. Those within 0.3 eV can differ, since a flatter band nearby can outweigh that state.", "The rest of the states lies in shells that aren't named, such as most elements' outer s, or in no orbital, as between the atoms. Most metals' empty p shells aren't projected on, so their neighbours' counts and shares take in part of that weight.", "These states are calculated without spin–orbit coupling, which would split Hg 5d.", "The remaining notes are on the crystal's structure and ground state.", "In a crystal of molecules, the gap in r²SCAN+rVV10 was typically 35 to 45% narrower than by G₀W₀ in our tests."], "structure": {"cell": {"a": 18.158, "b": 7.309, "c": 13.881, "beta": 127.93}, "sites": [["Hg", "4e", 0, 0.2383, 0.25], ["C", "8f", 0.0822, 0.2918, 0.1976], ["C", "8f", 0.1288, 0.2207, 0.6569], ["C", "8f", 0.1597, 0.1008, 0.8437], ["C", "8f", 0.1809, 0.5002, 0.9907], ["N", "8f", 0.1014, 0.176, 0.7329], ["N", "8f", 0.1324, 0.3064, 0.1731], ["N", "8f", 0.2504, 0.4112, 0.1061], ["H", "8f", 0.032, 0.1616, 0.6913], ["H", "8f", 0.0665, 0.2638, 0.568], ["H", "8f", 0.1128, 0.4649, 0.9656], ["H", "8f", 0.1593, 0.1022, 0.645], ["H", "8f", 0.1848, 0.4534, 0.9194], ["H", "8f", 0.179, 0.3332, 0.6964], ["H", "8f", 0.1898, 0.3512, 0.4989], ["H", "8f", 0.2257, 0.3582, 0.1493], ["S", "8f", 0.1184, 0.0259, 0.9204]], "relaxed_in": "r²SCAN+rVV10", "starting_structure": "a measured one from the Crystallography Open Database"}, "values": {"filled_shells": {"Hg 5d": {"electrons_per_atom": 9.8, "centre_eV": -6.43, "lower_mark_eV": -8.4, "upper_mark_eV": -4.6}, "C 2p": {"electrons_per_atom": 2.7, "centre_eV": -4.9, "lower_mark_eV": -8.0, "upper_mark_eV": -2.9}, "N 2p": {"electrons_per_atom": 3.5, "centre_eV": -4.45, "lower_mark_eV": -9.0, "upper_mark_eV": -0.7}, "H 1s": {"electrons_per_atom": 0.6, "centre_eV": -5.42, "lower_mark_eV": -9.2, "upper_mark_eV": -2.7}, "S 3p": {"electrons_per_atom": 4.5, "centre_eV": -1.28, "lower_mark_eV": -5.1, "upper_mark_eV": -0.1}}, "shares_within_0.3_eV_of_the_valence_band_top_percent": {"S 3p": 74, "N 2p": 15, "C 2p": 3, "H 1s": 2, "Hg 5d": 2, "the rest": 4}, "shares_within_0.3_eV_of_the_conduction_band_bottom_percent": {"C 2p": 38, "N 2p": 28, "H 1s": 5, "S 3p": 2, "the rest": 27}, "shares_of_the_highest_filled_state_percent": {"S 3p": 80, "N 2p": 12, "C 2p": 2, "H 1s": 2, "the rest": 2}, "shares_of_the_lowest_empty_state_percent": {"C 2p": 37, "N 2p": 25, "H 1s": 6, "S 3p": 1, "the rest": 31}}, "ground_state": {"method": "r²SCAN+rVV10", "program": "our DFT code", "energy_above_hull_meV_per_atom": 192, "magnetic_order": "none"}, "notes_on_the_results": {"notes": ["The remaining notes are on the crystal's structure and ground state.", "Its volume ends 6% smaller than in the measured structure from which it began. The calculation leaves out thermal and zero-point expansion."]}, "run_times": {"this_property": ["Our DFT code, r²SCAN+rVV10 single point with density of states (66 atoms, 4×4×4 k-mesh, 9×9×9 k-mesh for the density of states): 5.2 min on 16 vCPUs (Intel Xeon)."]}}